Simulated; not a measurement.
{"formula": "TiNbWIr", "space_group": "F-43m", "property": "relaxed structure and formation energy", "method": {"name": "r²SCAN", "program": "dft", "known_error": "On alloys and other crystals with few anions or none in our tests, it missed measured formation enthalpies by 0.05 eV per atom and volumes by 1.5% on average. Its competing phases and elements may have used any of our builds. Put on one zero, their energies agreed within 0.13 meV per atom in nine of ten, but about one magnetic run in fifty ended in another state."}, "notes": ["A learned potential took the relaxation's first steps, and DFT finished it. No distortion of lower symmetry was looked for, except any that an order of spins or orbitals brings, so the crystal may be unstable against one.", "The values with spin–orbit coupling rest on a further run, with no atom moved. All the others leave it out.", "The hull is built from a list of measured and predicted phases of these elements, in the same method. Most of those were relaxed by a learned potential and then loosely by DFT, which in a few left the potential's cell as it was.", "In our tests the cohesive energies of 22 transition metals missed by 0.4 eV per atom on average, and a compound carries its elements' errors in proportion.", "The states at the Fermi level are averaged over about 0.1 eV.", "The formation energy is relative to ω-Ti (lower in r²SCAN than its usual form), bcc Nb, bcc W and fcc Ir.", "Our list of phases has no other structure of this formula, so none was compared."], "values": {"formation_energy_eV_per_atom": -0.455, "energy_above_hull_meV_per_atom": 81, "cohesive_energy_eV_per_atom": 7.01, "band_gap_eV": 0.0, "states_at_fermi_level_per_eV_per_atom": 0.3, "unenhanced_sommerfeld_coefficient_mJ_per_K2_per_mol_of_atoms": 0.71, "density_g_per_cm3": 13.57, "volume_Å3_per_atom": 15.81, "magnetic_order": "none", "formation_energy_with_spin_orbit_eV_per_atom": -0.449, "band_gap_with_spin_orbit_eV": 0.0, "states_at_fermi_level_with_spin_orbit_per_eV_per_atom": 0.18, "dimensions_of_bonding": 3, "is_polar": false, "nearest_neighbours_Å": {"Nb–Ir": 2.74, "Nb–W": 2.74, "Ti–W": 2.74}, "neighbours": {"Ti": "4 W at 2.74 Å, 4 Ir at 2.74 Å and 6 Nb at 3.16 Å", "Nb": "4 W at 2.74 Å, 4 Ir at 2.74 Å and 6 Ti at 3.16 Å", "W": "4 Ti at 2.74 Å, 4 Nb at 2.74 Å and 6 Ir at 3.16 Å", "Ir": "4 Nb at 2.74 Å, 4 Ti at 2.74 Å and 6 W at 3.16 Å"}, "lowest_mixture_of_other_formulas": [{"formula": "Ti4WIr3", "space_group": "I4/mmm", "share_of_atoms": 0.5, "formation_energy_eV_per_atom": -0.798, "structure_is_from": "Alexandria"}, {"formula": "Nb3Ir", "space_group": "Pm-3n", "share_of_atoms": 0.25, "formation_energy_eV_per_atom": -0.487, "structure_is_from": "the Materials Project"}, {"formula": "NbW3", "space_group": "Fm-3m", "share_of_atoms": 0.25, "formation_energy_eV_per_atom": -0.062, "structure_is_by_analogy": true}], "energy_above_that_mixture_meV_per_atom": 81}, "structure": {"cell": {"a": 6.324}, "sites": [["Ti", "4a", 0, 0, 0], ["Nb", "4b", 0.5, 0.5, 0.5], ["W", "4c", 0.25, 0.25, 0.25], ["Ir", "4d", 0.75, 0.75, 0.75]], "relaxed_in": "r²SCAN", "before_relaxation": {"source": "a calculated one from the Alexandria database", "space_group": "F-43m", "cell": {"a": 6.358}, "sites": [["Ti", "4a", 0, 0, 0], ["Nb", "4b", 0.5, 0.5, 0.5], ["W", "4c", 0.25, 0.25, 0.25], ["Ir", "4d", 0.75, 0.75, 0.75]]}}, "notes_on_the_results": {"notes": ["No lower state came from starting with parallel spins."]}, "run_times": {"relaxation_and_ground_state": ["The learned potential PET-MAD, first guess at the structure, which DFT may not use (4 atoms): 13 s on 4 vCPUs (AMD EPYC).", "r²SCAN single point, 4 runs (4 atoms): from 4 s (8×8×8 k-mesh, light settings) to 9 s (8×8×8 k-mesh, spin-polarised, light settings) on 4 vCPUs, summing to 26 s.", "r²SCAN relaxation, 2 runs (4 atoms): 11 s (9×9×9 k-mesh, 5 steps) and 22 s (15×15×15 k-mesh, 4 steps) on 4 vCPUs (Intel Xeon).", "r²SCAN single point with band energies (4 atoms, 9×9×9 k-mesh, bands at 132 k-points): 7 s on 4 vCPUs (AMD EPYC).", "r²SCAN single point with density of states (4 atoms, 13×13×13 k-mesh): 13 s on 4 vCPUs (Intel Xeon).", "r²SCAN+SOC single point with density of states (4 atoms, 13×13×13 k-mesh): 11 s on 16 vCPUs (Intel Xeon).", "Together these used 9.1 vCPU-minutes."]}}